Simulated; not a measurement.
{"formula": "Cu3Se2F2", "space_group": "P2_1/c", "property": "magnetic moments under pressure", "method": {"name": "r²SCAN, from cells of slightly less and more volume with the shape and atoms relaxed, at 0 K", "program": "dft", "known_error": "In our tests of r²SCAN on three strongly magnetic metals, the net moment's fall with pressure was within 12% of the measured one in two of them, but three times too small in YFe₂, and in 29 crystals whose d ln m/d ln V was 1 or more, another meta-GGA found no magnetic order in half, and typically differed by a factor of two in the rest."}, "notes": ["The remaining notes are on the crystal's structure and ground state.", "r²SCAN can give a metal moments that are too large, or that the real one lacks, and can choose the wrong order."], "caution": "The crystal's structure or ground state is in some doubt; see the notes after the results.", "values": {"log_moment_slope_with_log_volume": 0.72, "hydrostatic_bulk_modulus_GPa": 27.7}, "structure": {"cell": {"a": 5.336, "b": 8.298, "c": 6.243, "beta": 120.39}, "sites": [["Cu", "2a", 0, 0, 0], ["Cu", "4e", 0.3269, 0.0784, 0.688], ["Se", "4e", 0.4179, 0.1611, 0.0814], ["F", "4e", 0.1304, 0.5095, 0.8533]], "relaxed_in": "r²SCAN", "starting_structure": "a calculated one from the Alexandria database"}, "ground_state": {"method": "r²SCAN", "program": "dft", "energy_above_hull_meV_per_atom": 115, "magnetic_order": "antiferromagnetic"}, "notes_on_the_results": {"notes": ["With 2% less and more volume (steps of 0.02 in ln V), and the shape and atoms relaxed, in the same magnetic order, the pressure changes by +0.58 and −0.53 GPa, which is a bulk modulus of 27.7 GPa. Each 1% of volume changes a by 1.12%, b by −0.13% and c by 0.05%, and the angles too.", "The integral of the spin density's size, which is 0.13 μB per atom, changes by −1.52% when squeezed and by +1.36% when stretched, so d ln m/d ln V is 0.72.", "The remaining notes are on the crystal's structure and ground state.", "The ground state's bands, in r²SCAN, touch or overlap only slightly, and that functional can close a real gap."]}, "run_times": {"this_property": ["r²SCAN relaxation in a fixed cell, 9 runs (28 atoms, 200 k-points, spin-polarised): from 82 s (3 steps) to 3.0 min (5 steps) on 16 vCPUs (AMD EPYC), summing to 18 min."]}}